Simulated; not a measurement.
{"material": "amorphous SiO₂/largely crystalline HfO₂ with an oxide layer of 75% Ta and 25% In", "family": "dipole layers between amorphous silica and largely crystalline hafnia", "design": {"dopant": "In", "codopant": "Ta", "share": 75}, "added_cations_1e14_per_cm2": {"In": 1.81, "Ta": 5.44}, "method": "Learned potentials made this structure. NEP89 quenched the two films, and PET-MAD relaxed them, and then, with every mass set to 25 u, melted the middle of the stack at 5000 K, held it at 3200 K for 4.5 ps, cooled it to 1400 K in 9 ps and then to 100 K, and relaxed it. r²SCAN at 500 eV (PAW, Γ point, dipole correction) then relaxed it for up to 12 steps, towards 0.12 eV/Å. Atoms tagged 0 stayed where the potentials put them, and those tagged 2 moved as one body. The undoped stacks' and crystalline oxides' values were calculated beforehand in the DFT code, with the same PAW files. A threshold shift is the vacuum step of a blank, which is the same stack with a layer of HfO₂, less this stack's.", "check_against_measurements": "This method missed its check: for six elements, differences between mean shifts were 0.32 V off, where 0.25 was allowed and predicting no change gives 0.44. That supports a large change's direction, and not its size. The other quantities are unchecked. No measured shift was compared for In.", "limits": "There is no silicon channel, gate metal or fixed charge, and the layer was put at the interface by hand. The potentials have no explicit long-range electrostatics. PET-MAD's energies favour large dipoles more than r²SCAN's do, so it probably exaggerates differences between layers. The slab's free faces can set its gap. The melt's height is fixed by an assumed volume for each oxide, which the added thickness mostly repeats.", "note": "This is one small glass. Its step scatters from glass to glass by 0.6 to 1.2 V, depending on the layer, so only the mean of many is a prediction. A state's shares are as the DFT code divides it among the atoms, and another division would give other shares.", "zero_of_the_shifts": "The blank only adds HfO₂ to HfO₂, which should shift nothing, yet its vacuum step lies 0.26 ± 0.05 V from that of the stack with no layer, for an unknown cause. So the zero of these shifts is unsure by about that much, and those from the blank were mostly more negative than the measured ones. This layer's mean shift is negative from the blank and positive from the stack with no layer, so the calculation doesn't show which way it moves a threshold.", "threshold_shift_of_all_cells_V": {"mean": -0.148, "standard_error": 0.063, "cells": 125, "mean_from_the_stack_with_no_layer": 0.108}, "left_out_of_the_mean_because": "the gap was under 0.2 eV", "r2SCAN": {"vacuum_step_hafnia_less_silica_eV": -3.709, "slab_gap_eV": 0.052, "highest_filled_state_shares": {"O": 0.93, "Si": 0.06, "Hf": 0.0, "Ta": 0.0, "In": 0.01}, "lowest_empty_state_shares": {"O": 0.46, "Si": 0.0, "Hf": 0.03, "Ta": 0.12, "In": 0.38}, "threshold_shift_V": 2.064, "largest_force_left_eV_per_angstrom": 0.078, "dopants": {"In": {"effective_coordination_number": 4.0, "oxygen_bond_angstrom": 2.084, "share_of_its_oxygens_on_Si": 0.0, "share_of_its_oxygens_on_Hf": 0.5}, "Ta": {"effective_coordination_number": 4.54, "oxygen_bond_angstrom": 1.908, "share_of_its_oxygens_on_Si": 0.22, "share_of_its_oxygens_on_Hf": 0.35}}, "Si_O_Si_bridges": 45, "oxygens_on_one_Si": 6, "O_O_bonds": 0}, "structure_from_the_learned_potentials": {"cell_angstrom": [10.5, 10.5, 29.0], "elements": "O Si Si O O Si Si O O Si O O Si O O O O O Si O O O O O O O O O Si O O Si O O O Si Si O O O Si O O O Si O O Si O O Si Si Si O Si O O O O Si O O Si Si Si O Si Si O O O O O O Hf O Hf Hf O O O O Hf Hf O Hf O O O O O O Hf Hf O O Hf Hf O O Hf O O Hf Hf O O O O Hf Hf O O Hf O O Hf O O O O O Hf O O Hf O Hf O Hf O O O O Hf O O O Hf O O O O Hf Ta O Ta O O O O Ta O Ta Ta O O O O In O O O O O O In O O Ta", "tags": "01110100000101101000111101010101000000001111011110100011100101011101100111221122212122111222121122112212222111121121112212121211122222121122112111111111111111111111111111", "positions_angstrom": [[0.079, 10.281, 7.377], [8.011, 3.14, 11.102], [7.25, 5.892, 10.419], [0.737, 3.492, 9.49], [1.404, 2.57, 7.173], [6.736, 3.565, 8.726], [5.028, 10.358, 6.741], [2.867, 2.865, 5.063], [10.083, 4.404, 7.397], [9.795, 4.608, 5.785], [2.537, 8.238, 8.145], [7.988, 2.901, 9.499], [1.362, 2.436, 5.552], [5.924, 10.332, 16.235], [4.798, 0.608, 10.663], [9.0, 10.304, 5.218], [8.228, 7.179, 10.438], [5.268, 10.115, 8.32], [1.043, 3.939, 7.973], [8.203, 4.44, 5.434], [8.544, 9.36, 9.099], [5.857, 6.403, 11.049], [1.473, 1.927, 11.327], [8.864, 9.383, 11.905], [4.459, 1.349, 6.438], [8.52, 1.031, 13.595], [0.972, 0.906, 5.161], [4.41, 8.369, 10.012], [0.024, 10.211, 5.74], [1.889, 4.526, 11.726], [4.045, 9.175, 6.208], [5.222, 2.162, 10.893], [6.815, 3.069, 7.217], [0.403, 8.743, 5.218], [2.076, 5.134, 7.578], [9.358, 0.05, 8.429], [3.682, 5.298, 7.8], [0.218, 3.483, 5.025], [10.279, 6.094, 5.335], [7.656, 1.917, 5.098], [4.427, 6.808, 10.44], [1.266, 6.56, 9.997], [6.677, 2.278, 15.172], [3.991, 2.839, 11.714], [0.621, 7.326, 5.958], [4.007, 5.647, 9.353], [6.673, 2.359, 11.684], [5.269, 9.741, 9.894], [6.63, 9.351, 10.667], [2.228, 7.192, 5.748], [8.748, 9.936, 13.41], [4.264, 2.882, 5.909], [7.805, 0.562, 5.963], [8.265, 0.832, 7.508], [0.162, 2.247, 10.397], [5.415, 2.96, 9.482], [6.9, 5.186, 8.966], [6.435, 10.212, 5.959], [4.238, 3.925, 7.166], [1.857, 6.13, 11.435], [4.31, 6.599, 7.047], [0.48, 9.01, 9.777], [3.308, 7.849, 6.757], [2.417, 3.029, 12.058], [1.085, 7.871, 8.888], [10.021, 1.076, 9.524], [7.058, 3.302, 5.646], [8.148, 8.802, 10.548], [3.366, 6.673, 11.637], [5.545, 3.432, 5.03], [0.199, 7.421, 7.543], [9.509, 2.686, 11.505], [1.732, 7.256, 20.228], [2.164, 3.524, 16.514], [4.204, 3.726, 22.449], [0.322, 3.729, 23.924], [5.916, 8.947, 19.855], [3.178, 7.31, 18.826], [5.62, 5.481, 21.966], [3.09, 5.476, 22.161], [2.764, 0.225, 23.972], [6.035, 7.341, 15.916], [6.868, 1.975, 23.55], [0.603, 5.502, 19.826], [8.342, 5.476, 22.162], [6.869, 8.975, 23.55], [2.286, 1.924, 18.496], [1.738, 0.194, 20.206], [7.022, 3.703, 20.026], [8.014, 7.224, 23.974], [5.573, 3.729, 23.922], [5.617, 1.979, 21.964], [3.097, 3.874, 18.37], [1.619, 8.974, 23.551], [2.046, 5.649, 18.289], [9.747, 3.76, 20.273], [1.619, 5.475, 23.552], [4.206, 7.226, 22.451], [9.699, 7.277, 20.211], [9.762, 5.476, 18.268], [1.619, 1.975, 23.55], [0.323, 0.229, 23.923], [8.5, 4.246, 14.003], [9.456, 3.726, 22.45], [9.455, 7.228, 22.45], [0.322, 7.23, 23.926], [0.368, 1.98, 21.966], [8.727, 7.448, 16.376], [9.695, 0.139, 20.26], [8.477, 7.134, 18.55], [5.889, 5.437, 19.806], [3.091, 8.975, 22.162], [7.242, 5.471, 18.18], [8.504, 3.671, 18.56], [8.014, 0.225, 23.972], [1.748, 3.81, 19.968], [8.52, 0.292, 18.546], [4.486, 3.682, 20.024], [2.764, 7.223, 23.974], [3.09, 1.978, 22.161], [7.002, 7.201, 20.009], [8.341, 8.977, 22.162], [3.205, 0.127, 18.792], [2.765, 3.725, 23.975], [3.417, 6.047, 15.095], [9.454, 0.227, 22.448], [4.482, 0.222, 20.359], [5.91, 1.953, 19.825], [7.017, 0.188, 19.984], [4.204, 0.227, 22.449], [5.572, 0.23, 23.922], [0.37, 5.48, 21.967], [8.341, 1.977, 22.16], [5.572, 7.229, 23.925], [0.607, 8.996, 19.882], [0.369, 8.979, 21.966], [7.562, 9.115, 14.219], [9.821, 1.946, 18.405], [6.869, 5.475, 23.551], [5.619, 8.979, 21.967], [4.488, 7.199, 20.362], [4.516, 5.756, 18.258], [8.015, 3.725, 23.974], [0.708, 2.014, 19.871], [8.555, 2.598, 14.759], [9.973, 9.045, 18.144], [1.796, 2.17, 15.384], [3.678, 1.379, 15.533], [1.229, 0.361, 16.244], [1.21, 7.997, 15.746], [4.872, 3.612, 16.814], [5.316, 1.704, 16.317], [1.198, 6.755, 12.836], [7.092, 8.874, 16.03], [0.016, 9.488, 16.156], [4.519, 8.929, 18.425], [7.328, 8.908, 18.139], [0.529, 5.322, 15.211], [7.864, 4.735, 11.365], [9.07, 5.501, 15.711], [2.252, 2.798, 13.679], [10.425, 2.303, 15.109], [4.763, 1.43, 18.182], [2.046, 8.972, 18.341], [8.572, 3.652, 16.507], [7.272, 1.948, 18.176], [5.101, 5.573, 16.249], [8.718, 10.318, 16.431], [10.085, 9.542, 14.303], [1.703, 6.561, 14.644]]}, "structure_after_r2SCAN": {"cell_angstrom": [10.5, 10.5, 29.0], "elements": "O Si Si O O Si Si O O Si O O Si O O O O O Si O O O O O O O O O Si O O Si O O O Si Si O O O Si O O O Si O O Si O O Si Si Si O Si O O O O Si O O Si Si Si O Si Si O O O O O O Hf O Hf Hf O O O O Hf Hf O Hf O O O O O O Hf Hf O O Hf Hf O O Hf O O Hf Hf O O O O Hf Hf O O Hf O O Hf O O O O O Hf O O Hf O Hf O Hf O O O O Hf O O O Hf O O O O Hf Ta O Ta O O O O Ta O Ta Ta O O O O In O O O O O O In O O Ta", "tags": "01110100000101101000111101010101000000001111011110100011100101011101100111221122212122111222121122112212222111121121112212121211122222121122112111111111111111111111111111", "positions_angstrom": [[0.079, 10.281, 7.377], [8.028, 3.12, 11.128], [7.185, 5.801, 10.352], [0.707, 3.484, 9.489], [1.404, 2.57, 7.173], [6.698, 3.459, 8.737], [5.028, 10.358, 6.741], [2.867, 2.865, 5.063], [10.083, 4.404, 7.397], [9.795, 4.608, 5.785], [2.537, 8.238, 8.145], [7.974, 2.865, 9.53], [1.362, 2.436, 5.552], [5.652, 9.731, 15.98], [4.88, 0.479, 10.744], [9.0, 10.304, 5.218], [8.207, 7.012, 10.133], [5.268, 10.115, 8.32], [1.043, 3.939, 7.973], [8.203, 4.44, 5.434], [8.564, 9.286, 8.96], [5.849, 6.371, 11.058], [1.509, 1.826, 11.197], [8.882, 8.954, 11.77], [4.459, 1.349, 6.438], [8.27, 0.478, 13.402], [0.972, 0.906, 5.161], [4.389, 8.326, 10.025], [0.024, 10.211, 5.74], [1.977, 4.411, 11.733], [4.045, 9.175, 6.208], [5.263, 2.04, 10.924], [6.815, 3.069, 7.217], [0.403, 8.743, 5.218], [2.076, 5.134, 7.578], [9.358, 0.05, 8.429], [3.682, 5.298, 7.8], [0.218, 3.483, 5.025], [10.279, 6.094, 5.335], [7.656, 1.917, 5.098], [4.409, 6.769, 10.452], [1.3, 6.453, 9.924], [6.401, 1.694, 14.966], [4.026, 2.696, 11.766], [0.621, 7.326, 5.958], [4.001, 5.612, 9.365], [6.702, 2.306, 11.717], [5.296, 9.659, 9.867], [6.682, 9.207, 10.551], [2.228, 7.192, 5.748], [8.58, 9.4, 13.256], [4.264, 2.882, 5.909], [7.805, 0.562, 5.963], [8.265, 0.832, 7.508], [0.157, 2.219, 10.366], [5.404, 2.798, 9.493], [6.762, 5.073, 8.959], [6.435, 10.212, 5.959], [4.238, 3.925, 7.166], [1.853, 6.015, 11.356], [4.31, 6.599, 7.047], [0.472, 8.919, 9.826], [3.308, 7.849, 6.757], [2.436, 2.88, 11.996], [1.085, 7.848, 8.884], [9.969, 1.033, 9.566], [7.058, 3.302, 5.646], [8.177, 8.61, 10.343], [3.331, 6.62, 11.645], [5.545, 3.432, 5.03], [0.199, 7.421, 7.543], [9.537, 2.662, 11.517], [1.406, 6.635, 19.989], [1.809, 2.938, 16.351], [3.862, 3.089, 22.2], [-0.02, 3.092, 23.674], [5.58, 8.325, 19.595], [2.842, 6.687, 18.568], [5.278, 4.844, 21.717], [2.748, 4.839, 21.912], [2.422, -0.412, 23.722], [5.76, 6.753, 15.68], [6.526, 1.338, 23.3], [0.273, 4.886, 19.581], [7.999, 4.84, 21.912], [6.527, 8.338, 23.3], [1.993, 1.327, 18.316], [1.403, -0.429, 19.962], [6.689, 3.075, 19.781], [7.671, 6.588, 23.724], [5.231, 3.092, 23.672], [5.275, 1.342, 21.715], [2.78, 3.273, 18.14], [1.277, 8.337, 23.302], [1.71, 5.034, 18.063], [9.414, 3.137, 20.032], [1.277, 4.838, 23.303], [3.864, 6.59, 22.201], [9.359, 6.655, 19.976], [9.436, 4.864, 18.037], [1.277, 1.338, 23.3], [-0.019, -0.408, 23.674], [8.174, 3.687, 13.771], [9.114, 3.089, 22.2], [9.113, 6.591, 22.2], [-0.02, 6.594, 23.676], [0.026, 1.343, 21.717], [8.413, 6.832, 16.178], [9.356, -0.494, 20.034], [8.139, 6.509, 18.307], [5.557, 4.81, 19.558], [2.749, 8.338, 21.912], [6.909, 4.84, 17.942], [8.181, 3.05, 18.31], [7.672, -0.412, 23.723], [1.414, 3.204, 19.74], [8.187, -0.33, 18.312], [4.155, 3.052, 19.804], [2.422, 6.586, 23.725], [2.748, 1.341, 21.911], [6.661, 6.573, 19.767], [7.998, 8.34, 21.912], [2.867, -0.489, 18.534], [2.423, 3.088, 23.726], [3.144, 5.492, 14.982], [9.112, -0.41, 22.199], [4.135, -0.406, 20.112], [5.573, 1.327, 19.569], [6.674, -0.43, 19.745], [3.862, -0.41, 22.199], [5.23, -0.406, 23.673], [0.028, 4.844, 21.718], [7.999, 1.34, 21.91], [5.23, 6.592, 23.676], [0.282, 8.373, 19.649], [0.027, 8.342, 21.716], [7.381, 8.527, 13.993], [9.501, 1.316, 18.182], [6.527, 4.838, 23.302], [5.277, 8.342, 21.717], [4.145, 6.568, 20.115], [4.197, 5.136, 18.018], [7.673, 3.088, 23.725], [0.39, 1.398, 19.632], [8.274, 2.036, 14.527], [9.646, 8.44, 17.941], [1.538, 1.653, 15.125], [3.397, 0.806, 15.259], [1.001, -0.164, 16.093], [0.942, 7.414, 15.674], [4.571, 2.986, 16.636], [5.022, 1.101, 16.074], [1.06, 6.543, 12.727], [6.822, 8.273, 15.775], [-0.194, 8.942, 16.009], [4.188, 8.301, 18.179], [7.002, 8.292, 17.912], [0.246, 4.779, 14.897], [7.842, 4.715, 11.355], [8.794, 4.934, 15.414], [2.127, 2.522, 13.582], [10.177, 1.749, 14.821], [4.456, 0.766, 17.931], [1.704, 8.356, 18.109], [8.334, 3.067, 16.276], [6.946, 1.336, 17.93], [4.858, 4.947, 16.003], [8.44, 9.714, 16.239], [9.895, 9.027, 14.186], [1.464, 6.05, 14.486]]}, "run_times": ["melt and quench of 2 cells with the learned potential PET-MAD, 64 runs (170 atoms): 2,376 to 5,275 s each on 4 vCPUs (AMD EPYC, Intel Xeon).", "r²SCAN relaxation, 128 runs (170 atoms): 103 to 959 s each on 16 vCPUs (AMD EPYC, Intel Xeon).", "HSE06 single point, 4 runs (170 atoms): 453 to 756 s each on 16 vCPUs (AMD EPYC, Intel Xeon)."]}